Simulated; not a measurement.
{"formula": "Cs3NpCl8", "space_group": "Cc", "property": "orbital make-up of the electronic states", "method": {"name": "r²SCAN+U (U = 1 eV on Np), with Löwdin's projections of the states", "program": "dft", "known_error": "We haven't tested it with a U on an f shell, and without a U another choice of orbitals often changes a share by 10 to 60% of itself, and typically moves a centre by 0.1 eV, or by 0.3 for an early metal's d and 0.7 for a metal's p."}, "notes": ["The DFT code projects the states on free atoms' orbitals, made orthogonal by Löwdin's method, and our own script averages over energy, so counts and shares are approximate.", "A shell's centre is the mean energy of the middle 80% of its filled states, over all its element's atoms, and its marks are the means around their 10% and 90% points. Its count includes its share of the bonds, so a formally empty shell has one too.", "Energies are from the valence-band top, and states are counted down to −12 eV, or −17 for Cs 5p, Np 6d and Cl 3p. A shell may have gaps between its marks, so its centre is a mean and needn't be a level. Weight in a distant band can pull a mark far out, and the centre too.", "The U lowers the filled states of the shell that it acts on and raises the empty ones, so these figures depend on its size.", "In reality the 5f states of Np are much changed by spin–orbit coupling and by correlation, which are left out, so their figures are only a rough guide.", "The shares of the highest filled and the lowest empty state are means over any states that are degenerate with them. Those within 0.3 eV can differ, since a flatter band nearby can outweigh that state.", "The rest of the states lies in shells that aren't named, such as most elements' outer s, or in no orbital, as between the atoms. Most metals' empty p shells aren't projected on, so their neighbours' counts and shares take in part of that weight.", "The empty d shell of Cs isn't projected on, so the other atoms' shares take in part of that weight.", "The d shell of Np is wide enough to take in part of the neighbours' states, so its weight in the filled states can be too high.", "These states are calculated without spin–orbit coupling, which would split Cs 5p.", "The remaining notes are on the crystal's structure and ground state.", "The ground state's moments on neptunium are the spins alone, without the orbital moments that spin–orbit coupling brings. The real moments on neptunium, and their order, may be quite different, or they may vanish.", "r²SCAN+U can choose the wrong magnetic order, or give one to a crystal that really has none."], "caution": "The crystal's structure or ground state is in some doubt; see the notes after the results.", "values": {"filled_shells": {"Cs 5p": {"electrons_per_atom": 6.0, "centre_eV": -6.24, "lower_mark_eV": -6.4, "upper_mark_eV": -6.1}, "Np 6d": {"electrons_per_atom": 2.4, "centre_eV": null, "lower_mark_eV": null, "upper_mark_eV": -2.3}, "Np 5f": {"electrons_per_atom": 3.7, "centre_eV": -1.71, "lower_mark_eV": -2.4, "upper_mark_eV": -0.7}, "Cl 3p": {"electrons_per_atom": 5.4, "centre_eV": -1.49, "lower_mark_eV": -2.9, "upper_mark_eV": -0.3}}, "shares_within_0.3_eV_of_the_valence_band_top_percent": {"Cl 3p": 97, "Np 5f": 1, "the rest": 2}, "shares_within_0.3_eV_of_the_conduction_band_bottom_percent": {"Np 5f": 62, "Cl 3p": 36, "the rest": 2}, "shares_of_the_highest_filled_state_percent": {"Cl 3p": 98, "Np 5f": 1, "the rest": 1}, "shares_of_the_lowest_empty_state_percent": {"Np 5f": 65, "Cl 3p": 33, "the rest": 3}, "other_spins_edge_below_the_valence_band_top_eV": 0.02, "other_spins_edge_above_the_conduction_band_bottom_eV": 1.39, "top_and_bottom_have_opposite_spins": false}, "structure": {"cell": {"a": 10.349, "b": 17.962, "c": 8.93, "beta": 92.23}, "sites": [["Cs", "4a", 0, 0.0763, 0], ["Cs", "4a", 0.0388, 0.4227, 0.4742], ["Cs", "4a", 0.2682, 0.3472, 0.9853], ["Np", "4a", 0.2732, 0.1664, 0.558], ["Cl", "4a", 0.0636, 0.2399, 0.6307], ["Cl", "4a", 0.0969, 0.1055, 0.3853], ["Cl", "4a", 0.2562, 0.1678, 0.8688], ["Cl", "4a", 0.272, 0.4994, 0.2358], ["Cl", "4a", 0.28, 0.2818, 0.3861], ["Cl", "4a", 0.2951, 0.0306, 0.6512], ["Cl", "4a", 0.4351, 0.1138, 0.3698], ["Cl", "4a", 0.4836, 0.2253, 0.6662]], "relaxed_in": "r²SCAN+U (U = 1 eV on Np)", "starting_structure": "a calculated one from the Alexandria database"}, "ground_state": {"method": "r²SCAN+U", "program": "dft", "energy_above_hull_meV_per_atom": 107, "magnetic_order": "ferromagnetic", "kind_of_order_is_decided_in_this_method": false}, "notes_on_the_results": {"notes": ["Part of Np 6d lies far down, among the s bands, which pull its lower mark down to −14.1 eV, and can pull its centre too, which comes out at −5.06 eV, so neither is given as a value.", "The highest energy at which Cs 5p holds most of the states is −6.05 eV, and the next band begins 2.65 eV above that.", "The remaining notes are on the crystal's structure and ground state.", "The crystal's relaxation began in space group P6_3mc with 24 atoms in the primitive cell, and didn't keep that symmetry.", "The magnetic order is undecided, since the lowest states are too close to rank with confidence. The spins lie 7.3 Å or more apart and hardly couple, so they would be paramagnetic at all but the lowest temperatures.", "The electrons with a U may settle in several states, and this is the lowest that a search found in this cell. An order of f orbitals can distort a crystal far more here than it really does."]}, "run_times": {"this_property": ["r²SCAN+U single point with density of states (24 atoms, 4×4×4 k-mesh, 7×7×7 k-mesh for the density of states, spin-polarised): 19 min on 16 vCPUs (Intel Xeon)."]}}